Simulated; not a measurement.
{"material": "amorphous Al₅₄Hf₂₆Si₁₂La₈ oxide", "nominal_atomic_percent": {"Al": 20.07, "Hf": 9.67, "La": 2.97, "O": 62.83, "Si": 4.46}, "how_its_cells_were_made": "The learned potential PET-MAD-S 1.6 cooled 6 melts of about 100 atoms (starting temperature 3800 to 4500 K) at 85 to 98 K/ps, with its pressure corrected to DFT's, to 45% of their starting temperature, and then to 300 K in a few ps. VASP, in r²SCAN+rVV10 without spin, then relaxed each glass's atoms and volume at 0 K. Springs kept the hot anions from pairing. So fast a quench leaves more disorder than a real glass has, and the composition may really crystallise or unmix.", "cell": "Number 3 of 6. One cell's values scatter about the glass's.", "atoms_in_the_cell": {"Al": 21, "Hf": 10, "La": 3, "O": 64, "Si": 4}, "structure": {"method": "A learned potential's quench, last relaxed in r²SCAN+rVV10 by our DFT code.", "cubic_cell_side_angstrom": 10.718, "positions_angstrom": {"Al": [[4.05, 2.24, 3.21], [2.22, 9.69, 4.73], [7.61, 5.65, 1.66], [8.87, 6.2, 4.37], [5.1, 5.34, 6.43], [9.44, 3.63, 6.0], [0.77, 8.61, 8.36], [0.62, 7.54, 6.08], [10.23, 6.02, 1.01], [7.53, 1.53, 9.68], [7.09, 7.76, 6.59], [6.66, 3.99, 3.77], [3.55, 0.06, 0.77], [0.72, 2.78, 7.63], [6.64, 10.45, 1.33], [4.11, 8.65, 2.22], [1.61, 3.98, 4.83], [2.09, 0.29, 9.02], [6.01, 7.04, 4.07], [10.62, 5.72, 8.61], [0.97, 8.92, 1.87]], "Hf": [[2.48, 6.46, 0.76], [9.6, 3.5, 2.78], [2.85, 1.57, 5.88], [7.54, 4.67, 8.31], [6.13, 2.35, 6.37], [5.94, 3.26, 0.69], [10.64, 0.48, 3.39], [5.28, 10.06, 4.67], [8.08, 8.0, 9.76], [3.63, 3.86, 8.47]], "La": [[1.73, 2.96, 0.66], [9.09, 0.02, 7.02], [4.9, 9.99, 8.13]], "O": [[6.51, 5.75, 3.06], [8.84, 1.54, 2.88], [8.36, 4.52, 4.66], [2.53, 9.32, 1.16], [4.55, 6.51, 4.97], [7.66, 9.43, 0.33], [0.68, 7.27, 1.54], [1.7, 3.37, 9.05], [6.6, 1.3, 0.47], [4.27, 2.07, 7.29], [0.17, 9.15, 6.76], [8.87, 6.21, 8.74], [10.38, 10.11, 1.39], [9.09, 0.02, 4.65], [6.1, 7.49, 9.56], [0.84, 9.34, 3.53], [1.38, 0.57, 4.85], [10.63, 3.66, 4.59], [10.21, 9.12, 9.6], [0.65, 5.95, 10.21], [1.91, 3.34, 6.44], [6.58, 6.16, 7.08], [3.56, 10.28, 6.09], [2.23, 7.96, 5.34], [0.47, 2.12, 2.45], [6.77, 0.98, 8.2], [5.69, 8.76, 6.21], [9.23, 5.88, 2.67], [6.2, 5.39, 0.38], [4.99, 9.91, 1.18], [1.62, 1.14, 7.61], [6.74, 0.05, 3.1], [2.29, 9.29, 8.72], [3.63, 0.53, 9.8], [7.49, 3.31, 9.83], [7.89, 8.7, 7.83], [8.57, 6.64, 0.5], [7.89, 3.35, 6.92], [3.05, 7.3, 2.89], [4.68, 1.39, 4.67], [7.68, 3.87, 1.99], [10.07, 2.05, 6.68], [5.62, 4.08, 5.29], [9.11, 0.78, 9.84], [3.38, 1.46, 1.78], [10.29, 4.32, 7.57], [4.43, 7.35, 0.92], [7.56, 7.34, 4.91], [3.57, 5.33, 7.2], [0.91, 0.62, 10.26], [4.33, 3.29, 10.34], [2.57, 4.84, 1.59], [6.9, 0.4, 5.64], [2.01, 5.58, 4.57], [7.21, 2.39, 4.47], [5.33, 3.26, 2.62], [10.15, 6.62, 5.36], [2.74, 2.86, 4.14], [3.81, 5.84, 9.83], [3.56, 9.81, 3.58], [10.39, 4.24, 1.14], [5.59, 8.48, 3.29], [5.67, 4.02, 7.91], [0.82, 6.96, 7.77]], "Si": [[5.15, 6.51, 10.46], [3.0, 6.78, 4.42], [7.77, 0.91, 4.07], [10.23, 10.54, 10.51]]}}, "density": {"method": "The volume that VASP's r²SCAN+rVV10 gave after the learned potential's quench.", "known_error": "It was 4% from the measured density (root mean square) in 45 oxide glasses and dense films.", "g_per_cm3": 5.27}, "thermal_conductivity": {"method": "Calculated by the harmonic theory of Allen and Feldman, in r²SCAN+rVV10 without spin, by our plane-wave PAW DFT code. That relaxed the cell's atoms again at its volume, to 0.003 eV/Å, and found its force constants by perturbation theory, at 500 eV and Γ. They were interpolated to 4×4×4 wavevectors, with the long-ranged forces of the Born charges. A mode's diffusivity sums its couplings to the others by the heat flux, and we gave that sum's delta function a Gaussian's standard deviation of 1.3 meV, which is four spacings of the lower half of the modes. The modes have Bose–Einstein statistics, and the structure is frozen at every temperature. Anharmonicity, the long free paths of sound waves, any electrons' heat and a film's interfaces are left out.", "known_error": "It usually reads low, and it failed its check on films. For about 55 bulk oxide glasses at room temperature, it gave a median 0.8 of the measured value, and 0.65 to 1.1 for eight in ten. About a quarter of those were measured as diffusivities, which we multiplied by our own heat capacities. For 19 oxide and nitride films the median was 0.8 too, but that range was 0.5 to 1.6, and it predicted the changes between one laboratory's films no better than assuming none. In–Zn and In–Ga–Zn oxides read 0.45 to 0.75, and no oxide of Hf or Zr could be checked. Other temperatures are nearly unchecked, and the cold values can be much lower still, as Si₃N₄'s was at 100 K.", "at_300_k_w_per_m_k": 0.867, "along_x_y_and_z_at_300_k_w_per_m_k": [0.872, 0.871, 0.859], "by_temperature_w_per_m_k": {"100 K": 0.357, "150 K": 0.541, "200 K": 0.683, "250 K": 0.789, "300 K": 0.867, "400 K": 0.969, "500 K": 1.03, "600 K": 1.06}}, "dielectric_response": {"method": "Perturbation theory in r²SCAN+rVV10 by our DFT code, on a shifted 2×2×2 mesh, with the ions' part from the harmonic modes at Γ. One soft mode can dominate that part in a cell.", "known_error": "These weren't themselves checked against measurements. In 356 oxide cells both constants were a median 2% above those of a method in VASP, whose static constant erred by about 25% against measured oxides. That one was 1.6 to 1.8 times too high for five of nine films with much La or Zr, and only 0.4 to 0.6 of the four highest measured constants, those of Nb₂O₅, SrTa₂O₆, LaLuO₃ and a bismuth borate.", "electronic_dielectric_constant": 3.26, "static_dielectric_constant": 13.2, "mean_born_charges_e": {"Al": 2.81, "Hf": 4.49, "La": 4.08, "O": -2.02, "Si": 3.36}}, "run_times": ["r²SCAN+rVV10 relaxation, perturbation theory with a field and Allen–Feldman sums in our DFT code (102 atoms): 529 s on 16 vCPUs (AMD EPYC)."]}